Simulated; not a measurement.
{"formula": "NaAg3TiS4", "space_group": "P-43m", "property": "effective masses", "method": {"name": "r²SCAN without spin–orbit coupling or phonons, as the bare bands' conductivity masses, averaged over each edge's carriers at 300 K", "program": "The DFT code and BoltzTraP2 26.3.1", "known_error": "In our tests against HSE06 with spin–orbit coupling, r²SCAN's mean masses were 8% off for the electrons of 12 semiconductors and 13% off for the holes of nine, which were mostly too light."}, "notes": ["The distance to the next band is the least at one k-point, among the states within 0.1 eV of the edge.", "Spin–orbit coupling splits a degenerate valence top, and in our tests on nine cubic crystals made the holes' density-of-states mass 1.8 times lighter.", "The remaining notes are on the crystal's structure and ground state.", "r²SCAN puts Cu's and Ag's filled d levels too high, so such a compound's gap is typically 0.6 to 1.1 eV too narrow, and can close."], "caution": "Some of these results are doubtful; see the notes after them.", "structure": {"cell": {"a": 6.024}, "sites": [["Na", "1a", 0, 0, 0], ["Ag", "3c", 0, 0.5, 0.5], ["Ti", "1b", 0.5, 0.5, 0.5], ["S", "4e", 0.2777, 0.2777, 0.2777]], "relaxed_in": "r²SCAN", "starting_structure": "a calculated one, made by putting other elements into a structure from the Materials Project or the Crystallography Open Database and relaxing it with the learned potential PET-OMat"}, "values": {"electron_mass_mₑ": 2.2, "electron_density_of_states_mass_mₑ": 4.9, "effective_density_of_conduction_states_at_300_K_per_cm3": 2.7e+20, "conduction_bottom_at": "X", "distance_to_the_next_conduction_band_eV": 0.12, "hole_mass_mₑ": 0.82, "hole_density_of_states_mass_mₑ": 2.0, "effective_density_of_valence_states_at_300_K_per_cm3": 7.3e+19, "valence_top_at": "R", "distance_to_the_next_valence_band_eV": 0.0}, "ground_state": {"method": "r²SCAN", "program": "dft", "energy_above_hull_meV_per_atom": 0, "magnetic_order": "none"}, "notes_on_the_results": {"notes": ["Three bands meet at the valence top, to within 5 meV.", "HSE06 puts the conduction bottom at Γ, so the electrons' masses may differ from these."]}, "run_times": {"this_property": ["r²SCAN single point with band energies, 3 runs (9 atoms, 54 k-points): from 9 s (bands at 19 k-points) to 35 s (bands at 106 k-points) on 4 vCPUs (Intel Xeon), summing to 62 s.", "r²SCAN single point with band energies, 3 runs (9 atoms, 54 k-points): from 9 s (bands at 206 k-points) to 27 s (bands at 320 k-points) on 16 vCPUs (AMD EPYC), summing to 51 s.", "BoltzTraP2, band interpolation and Boltzmann transport (9 atoms, 6 bands, 351 irreducible k-points): 8 s on 4 vCPUs (Intel Xeon).", "Together these used 18 vCPU-minutes."]}}